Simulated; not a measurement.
{"formula": "Sc6Fe2Au", "space_group": "Immm", "property": "magnetic ground state among collinear orders", "method": {"name": "r²SCAN", "program": "dft", "known_error": "On metals of V to Ni other than oxides and halides in our tests, it told rightly whether a magnet has a net moment or is an antiferromagnet in 82 of 96, made strong magnets' net moments 14% too large on average, and gave moments to 13 of 22 that have no magnetic order. Its competing phases and elements may have used any of our builds. Put on one zero, their energies agreed within 0.13 meV per atom in nine of ten, but about one magnetic run in fifty ended in another state."}, "notes": ["The moments are spins alone, and a site's is that within a sphere whose radius is about 0.4 of its atom's shortest bond.", "A label such as Sc1 counts that element's sites, in the structure's order.", "The values with spin–orbit coupling rest on a further run, with no atom moved and the spins started along c. All the others leave it out.", "r²SCAN puts the magnetic metals Cr, Fe and Co too low in energy beside many of their compounds, so one that has been made can seem unstable, most of all where that element is among its competing phases.", "Plain r²SCAN's moments in the antiferromagnetic metals that we tested were about right where the measured ones are large, but 1 to 2 μB too high where those are about 2 μB or less. Plain r²SCAN also gives moments, small or large, to many metals that have no magnetic order."], "caution": "Some of these results are doubtful; see the notes after them.", "structure": {"cell": {"a": 8.755, "b": 8.873, "c": 9.26}, "sites": [["Sc", "8l", 0, 0.2062, 0.1798], ["Sc", "8m", 0.3006, 0, 0.2434], ["Sc", "8n", 0.3161, 0.2778, 0], ["Fe", "4e", 0.1287, 0, 0], ["Fe", "4i", 0, 0, 0.3831], ["Au", "2b", 0, 0.5, 0.5], ["Au", "2d", 0.5, 0, 0.5]], "relaxed_in": "r²SCAN", "starting_structure": "a calculated one from the Alexandria database"}, "values": {"magnetic_order": "antiferromagnetic", "kind_of_order_is_decided_in_this_method": true, "net_moment_μB_per_formula_unit": 0.0, "site_moments_μB": {"Sc1": [0.27, -0.27], "Sc2": [0.24, -0.24], "Sc3": [0.16, -0.16], "Fe1": [2.14, -2.14], "Fe2": [1.99, -1.99], "Au1": [0.04, -0.04]}, "with_spin_orbit": {"sizes_of_spin_moments_μB": {"Sc": {"from": 0.15, "to": 0.27}, "Fe": {"from": 1.99, "to": 2.15}}}, "without_it_on_the_same_k_points": {"sizes_of_spin_moments_μB": {"Sc": {"from": 0.16, "to": 0.27}, "Fe": {"from": 1.99, "to": 2.16}}}, "list_of_orders": [{"order": "parallel spins", "energy_meV_per_magnetic_atom": 0}, {"order": "the ground state's order (spins opposed in none of the Fe2–Fe2 pairs at 2.23 Å, none of the Fe1–Fe1 pairs at 2.31 Å, none of the Fe1–Fe2 pairs at 3.72 Å and all at 5.60 Å)", "energy_meV_per_magnetic_atom": 0.4}, {"order": "spins opposed in none of the Fe2–Fe2 pairs at 2.23 Å, none of the Fe1–Fe1 pairs at 2.31 Å, none of the Fe1–Fe2 pairs at 3.72 Å and half at 5.60 Å", "energy_meV_per_magnetic_atom": 18.3}, {"order": "spins opposed in all of the Fe2–Fe2 pairs at 2.23 Å, none of the Fe1–Fe1 pairs at 2.31 Å, none of the Fe1–Fe2 pairs at 3.72 Å and half at 5.60 Å", "energy_meV_per_magnetic_atom": 91}]}, "ground_state": {"method": "r²SCAN", "program": "dft", "energy_above_hull_meV_per_atom": 83}, "notes_on_the_results": {"notes": ["By their coarse meshes of k-points, the list's energies can be several meV off.", "Spins are parallel out to 3.72 Å, and opposed in all of the Fe1–Fe2 pairs at 5.61 Å and in none at 5.82 Å. The spins form alternating (010) layers, 4.4 Å apart.", "This is the lowest state found from 27 collinear starts. The list's distances and energies, per Fe, are from rougher runs with fewer k-points, on the structure relaxed from parallel spins. With the two compared states relaxed and with the full k-points, this state lies 5.4 meV per Fe below parallel spins. The list leaves out further states, from +66 up."]}}